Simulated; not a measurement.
{"formula": "CaI2", "space_group": "P-3m1", "property": "relaxed structure and formation energy", "method": {"name": "r²SCAN+rVV10", "program": "our DFT code", "known_error": "On layered crystals in our tests, it missed measured formation enthalpies by 0.08 eV per atom and volumes by 1.9% on average. Its competing phases and elements may have used any of our builds. Put on one zero, their energies agreed within 0.13 meV per atom in nine of ten, but about one magnetic run in fifty ended in another state."}, "notes": ["A learned potential took the relaxation's first steps, and DFT finished it. No distortion of lower symmetry was looked for, except any that an order of spins or orbitals brings, so the crystal may be unstable against one.", "The values with spin–orbit coupling rest on a further run, with no atom moved. All the others leave it out. In our tests on six compounds, our DFT code and VASP differed by 0.01 eV per atom on average in the coupling's effect on the formation energy.", "The hull is built from a list of measured and predicted phases of these elements, in the same method. Most of those were relaxed by a learned potential and then loosely by DFT, which in a few left the potential's cell as it was.", "The formation energy is relative to fcc Ca and solid I₂.", "The gap of a halide in r²SCAN+rVV10 is typically 25 to 35% too narrow, by our tests.", "With spin–orbit coupling a gap in r²SCAN+rVV10 is usually too narrow, so it needn't be nearer the real one than the gap without."], "values": {"formation_energy_eV_per_atom": -1.849, "energy_above_hull_meV_per_atom": 0, "cohesive_energy_eV_per_atom": 3.56, "band_gap_eV": 3.9, "gap_is_direct": false, "least_direct_gap_eV": 4.68, "density_g_per_cm3": 4.05, "volume_Å3_per_atom": 40.18, "magnetic_order": "none", "formation_energy_with_spin_orbit_eV_per_atom": -1.83, "band_gap_with_spin_orbit_eV": 3.62, "least_direct_gap_with_spin_orbit_eV": 4.45, "dimensions_of_bonding": 2, "is_polar": false, "nearest_neighbours_Å": {"Ca–I": 3.13}, "neighbours": {"Ca": "6 I at 3.13 Å [CaI₆ octahedron]", "I": "3 Ca at 3.13 Å"}, "lowest_mixture_of_other_formulas": [{"formula": "CaI4", "space_group": "P-1", "share_of_atoms": 0.556, "formation_energy_eV_per_atom": -1.076, "structure_is_from": "OQMD"}, {"formula": "CaI", "space_group": "P-6m2", "share_of_atoms": 0.444, "formation_energy_eV_per_atom": -1.231, "structure_is_from": "the Materials Project"}], "energy_above_that_mixture_meV_per_atom": -704}, "measured": ["Measured at an unlisted temperature: a = 4.480 Å and c = 6.960 Å (Wyckoff, Crystal Structures, volume 1, 1963; COD 9009097). The relaxed volume is 0.3% smaller. Only the cell is compared, since that entry's coordinates are uncertain.", "The measured enthalpy of formation is −1.853 eV per atom, taken here to be of the form with space group P-3m1 (quoted by Glasser and Sheppard, Inorganic Chemistry, 2016).", "The measured melting point is 1056 K (quoted by Seko et al., arXiv:1310.1546, 2013).", "A measured enthalpy of formation is usually for about 298 K, and from the elements in their standard states. It includes zero-point motion and the heat that the compound and its elements take up from 0 K, which a calculated formation energy leaves out.", "Measured: band gap 6.0 eV.", "Measured: cohesive energy 3.18 eV per atom (heats of formation).", "Measured: cohesive energy 224.7 kcal/mol.", "Measured: density 4 g/cm³ (hexagonal).", "Measured: density 4 g/cm³ (298 K).", "Measured: density 3.96 g/cm³ (hexagonal).", "Measured: formation enthalpy -535 kJ/mol (298 K).", "Measured: formation enthalpy -533.5 kJ/mol (single crystal, 298 K)."], "structure": {"cell": {"a": 4.468, "c": 6.975}, "sites": [["Ca", "1a", 0, 0, 0], ["I", "2d", "1/3", "2/3", 0.254]], "relaxed_in": "r²SCAN+rVV10", "before_relaxation": {"source": "a calculated one from the Materials Project", "space_group": "P-3m1", "cell": {"a": 4.529, "c": 7.21}, "sites": [["Ca", "1a", 0, 0, 0], ["I", "2d", "1/3", "2/3", 0.2443]]}}, "notes_on_the_results": {"notes": ["Through its 6 I, Ca shares edges with 6 Ca.", "The strongest bonds, judged by their lengths, form layers, and the shortest contact between those is I–I at 4.29 Å.", "Learned potentials relaxed some other structures of this formula and put them higher, and DFT didn't calculate them, so one may still be lower. The nearest are in space groups Pnnm, Pbcn and Pbca, and are estimated to lie about 30, 30 and 65 meV per atom higher.", "The relaxed crystal is itself among the listed phases, one from the Materials Project, and the Materials Project or the COD lists a sample in its space group.", "No moments survive from a start with parallel spins.", "The band gap is indirect, from Γ to M. The least direct gap lies at a point near k = (0, 0.33, 0.17). Here k is in the reciprocal axes of the conventional cell."]}, "run_times": {"relaxation_and_ground_state": ["Our DFT code, r²SCAN+rVV10 single point, 2 runs (3 atoms): 5 s (75 k-points) and 6 s (100 k-points, spin-polarised) on 4 vCPUs (Intel Xeon).", "Our DFT code, r²SCAN+rVV10 relaxation, 2 runs (3 atoms): 9 s (100 k-points, 6 steps) and 15 s (450 k-points, 4 steps) on 4 vCPUs (AMD EPYC).", "Our DFT code, r²SCAN+rVV10 single point with band energies, 2 runs (3 atoms, 100 k-points): 3 s (bands at 33 k-points) and 7 s (bands at 69 k-points) on 4 vCPUs.", "Our DFT code, r²SCAN+rVV10+SOC single point with band energies (3 atoms, 75 k-points, bands at 9 k-points): 8 s on 4 vCPUs (Intel Xeon).", "Our DFT code, r²SCAN+rVV10+SOC single point with band energies (3 atoms, 75 k-points, with a search for the band edges over many further k-points): 4 s on 16 vCPUs (AMD EPYC).", "Together these used 4.6 vCPU-minutes."]}}